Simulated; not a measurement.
{"formula": "C15H12N4S", "space_group": "P-1", "property": "orbital make-up of the electronic states", "method": {"name": "r²SCAN+rVV10, with Löwdin's projections of the states", "program": "our DFT code", "known_error": "In our tests on 61 crystals, our DFT code and VASP agreed within 0.05 eV on a centre and 1 point on a share nine times in ten, but another choice of orbitals often changes a share by 10 to 60% of itself, and typically moves a centre by 0.1 eV, or by 0.3 for an early metal's d and 0.7 for a metal's p."}, "notes": ["Our DFT code projects the states on free atoms' orbitals, made orthogonal by Löwdin's method, and our own script averages over energy, so counts and shares are approximate.", "A shell's centre is the mean energy of the middle 80% of its filled states, over all its element's atoms, and its marks are the means around their 10% and 90% points. Its count includes its share of the bonds, so a formally empty shell has one too.", "Energies are from the valence-band top, and states are counted down to −12 eV. A shell may have gaps between its marks, so its centre is a mean and needn't be a level. Weight in a distant band can pull a mark far out, and the centre too.", "The shares of the highest filled and the lowest empty state are means over any states that are degenerate with them. Those within 0.3 eV can differ, since a flatter band nearby can outweigh that state.", "The rest of the states lies in shells that aren't named, such as most elements' outer s, or in no orbital, as between the atoms.", "The remaining notes are on the crystal's structure and ground state.", "In a crystal of molecules, the gap in r²SCAN+rVV10 was typically 35 to 45% narrower than by G₀W₀ in our tests."], "caution": "Some of these results are doubtful; see the notes after them.", "values": {"filled_shells": {"C 2p": {"electrons_per_atom": 2.7, "centre_eV": -5.56, "lower_mark_eV": -10.1, "upper_mark_eV": -1.9}, "H 1s": {"electrons_per_atom": 0.7, "centre_eV": -6.32, "lower_mark_eV": -10.4, "upper_mark_eV": -3.9}, "N 2p": {"electrons_per_atom": 3.3, "centre_eV": -4.87, "lower_mark_eV": -9.3, "upper_mark_eV": -2.0}, "S 3p": {"electrons_per_atom": 4.4, "centre_eV": -1.35, "lower_mark_eV": -4.8, "upper_mark_eV": -0.1}}, "shares_within_0.3_eV_of_the_valence_band_top_percent": {"S 3p": 56, "C 2p": 28, "N 2p": 14, "H 1s": 1, "the rest": 2}, "shares_within_0.3_eV_of_the_conduction_band_bottom_percent": {"C 2p": 74, "N 2p": 19, "H 1s": 2, "S 3p": 1, "the rest": 5}, "shares_of_the_highest_filled_state_percent": {"S 3p": 52, "C 2p": 30, "N 2p": 16, "H 1s": 1, "the rest": 1}, "shares_of_the_lowest_empty_state_percent": {"C 2p": 72, "N 2p": 20, "H 1s": 2, "S 3p": 2, "the rest": 5}}, "structure": {"cell": {"a": 8.442, "b": 9.465, "c": 9.695, "alpha": 70.33, "beta": 90.54, "gamma": 68.06}, "sites": [["C", "2i", 0.0151, 0.3176, 0.295], ["C", "2i", 0.0295, 0.1437, 0.1454], ["C", "2i", 0.0295, 0.806, 0.7447], ["C", "2i", 0.059, 0.6889, 0.3835], ["C", "2i", 0.1244, 0.6614, 0.2591], ["C", "2i", 0.1363, 0.8708, 0.6549], ["C", "2i", 0.1538, 0.5786, 0.5209], ["C", "2i", 0.2626, 0.4388, 0.7651], ["C", "2i", 0.2794, 0.5298, 0.2716], ["C", "2i", 0.3077, 0.4452, 0.5335], ["C", "2i", 0.3592, 0.0347, 0.8473], ["C", "2i", 0.3739, 0.4185, 0.4098], ["C", "2i", 0.4363, 0.0394, 0.3098], ["C", "2i", 0.4771, 0.7889, 0.2539], ["C", "2i", 0.4855, 0.0637, 0.7584], ["H", "2i", 0.0022, 0.9473, 0.8783], ["H", "2i", 0.0595, 0.207, 0.6278], ["H", "2i", 0.058, 0.3874, 0.1999], ["H", "2i", 0.1104, 0.1948, 0.0772], ["H", "2i", 0.0532, 0.7454, 0.1504], ["H", "2i", 0.1195, 0.2551, 0.3893], ["H", "2i", 0.3269, 0.5149, 0.1716], ["H", "2i", 0.3444, 0.0166, 0.382], ["H", "2i", 0.3773, 0.7836, 0.3239], ["H", "2i", 0.4312, 0.7971, 0.1448], ["H", "2i", 0.4649, 0.1453, 0.2951], ["H", "2i", 0.4949, 0.317, 0.4202], ["N", "2i", 0.1289, 0.5703, 0.664], ["N", "2i", 0.2231, 0.9195, 0.5777], ["N", "2i", 0.2535, 0.0119, 0.9155], ["N", "2i", 0.3702, 0.362, 0.6833], ["S", "2i", 0.2891, 0.3863, 0.9479]], "relaxed_in": "r²SCAN+rVV10", "starting_structure": "a measured one from the Crystallography Open Database"}, "ground_state": {"method": "r²SCAN+rVV10", "program": "our DFT code", "energy_above_hull_meV_per_atom": 272, "magnetic_order": "none"}, "notes_on_the_results": {"notes": ["What a shell has below the lowest energy that is counted, as in the 2s bands of N, O and F, is left out, so its count can be short. That limit may run through a band here, so the marks and centres of C 2p and H 1s may depend on it.", "The remaining notes are on the crystal's structure and ground state.", "Its volume ends 7% smaller than in the measured structure from which it began. The calculation leaves out thermal and zero-point expansion."]}, "run_times": {"this_property": ["Our DFT code, r²SCAN+rVV10 single point with density of states (64 atoms, 36 k-points, 294-point k-mesh for the density of states): 2.3 min on 16 vCPUs (AMD EPYC)."]}}